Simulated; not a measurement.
{"material": "amorphous La₀.₆Lu₀.₄O₁.₅ on monolayer MoS₂", "family": "amorphous insulators on monolayer channels", "design": {"channel": "MoS2", "host": "La", "guest": "Lu", "share": 0.4, "nitrogen": 0}, "what": "one periodic stack of partly crystallised La₀.₆Lu₀.₄O₁.₅ and monolayer MoS₂, with two interfaces", "formula": "La24Lu16Mo12H8O64S24", "method": "A stack is periodic, with one perfect trigonal prismatic sheet of 12 formula units between the two faces of a film of the insulator. The film was melted and quenched alone by the learned potential PET-MAD, with every mass set to 25 u, and four hydrogens on each face, which extra anions balance (two H₂O in an oxide). Restraints kept it within 21 Å, the anions apart, and each hydrogen on an anion near its face. That potential, with D3's dispersion, laid the sheet on the film and set the stack's height. Then r²SCAN+rVV10 relaxed its atoms for up to about eight steps at Γ, and r²SCAN at one other k-point lined up the sheet and the film's middle by the potentials at their atoms. The insulator's edges are medians over 6 cells of the glass alone, which PET-MAD quenched and r²SCAN relaxed. They are from PBE0 with 1/ε∞ of exact exchange, in one snapshot of PET-MAD's zero-point and 300 K vibrations. The sheet is cut from the 2H crystal, as r²SCAN+rVV10 relaxes that. Its edges are the free sheet's in HSE06, each moved as spin–orbit coupling moves r²SCAN's. The code is our DFT code, but for the crystal, the spin–orbit shifts and the glass's ε∞, which are VASP's.", "check_against_measurements": {"summary": "This method failed its check, against 20 barriers for holes by photoemission on MoS₂ and WS₂ of one or more layers. A change of insulator was 1.31 eV off (root mean square), where 0.5 was allowed and predicting no change gives 1.28. The values were 1.0 eV off, and the worst, one each of TiO₂ and ZnO, 2.5 eV. Three changes of channel on silica were 0.95 eV off, against 0.57. Six conduction edges by internal photoemission were from 0.4 eV too low to 1.4 eV too high. These figures are from before hydrogen was tethered to the anions in the melt. The channel's gap, which the barrier for electrons subtracts, is unchecked, as are the density, the permittivity and the bonds.", "properties": {}}, "caveats": ["The barriers rest on the dipoles of the film's faces, which the potential and the assumed amount of hydrogen set, and the standard errors leave that out. The potential feels no long-range field, and nothing keeps a film unpolarised. So a stack's barriers are for the film's middle, between faces whose own can differ by 2 eV. An insulator that is grown on a sheet may meet it quite differently, and its screening of the sheet's gap isn't included.", "A stack has a gap if r²SCAN gives it over 0.3 eV at its one k-point. The others are averaged in, and the mean is unsound if they are the majority.", "By our own rule, a cell is partly crystallised if its cations' strongest Bragg peak is over half a perfect crystal's. Glassy ones have 0.15 to 0.4 of it, and some lie between.", "The hybrid's gaps of these glasses can miss those of real films by about 2 eV either way. Silica's is 9.9 eV against a measured 8.9 (Afanas'ev and Stesmans, 2000).", "The quick quench leaves defects in some films, such as molecules of water, or silicon with under four anions."], "this_stack": {"electron_barrier_ev": 3.589, "hole_barrier_ev": -0.433, "r2scan_gap_at_one_k_point_ev": 0.739}, "mean_of_all_stacks": {"electron_barrier_ev": 3.672, "hole_barrier_ev": -0.515, "percent_with_a_gap": 87.5}, "partly_crystallised": true, "strongest_bragg_peak_of_the_cations": 0.606, "closest_pair_across_without_hydrogen": {"atoms": "S–O", "angstrom": 3.22}, "hydrogens_on_no_anion": 0, "oxygens_with_two_or_more_hydrogens": 0, "quench_ps": 14.1, "structure_from_learned_potential": {"lattice_angstrom": [[11.0, 0.0, 0.0], [-5.5, 9.526, 0.0], [0.0, 0.0, 25.356]], "sites_fractional": [["Mo", 0.181, 0.6883, 0.0507], ["S", 0.8492, 0.3566, 0.9885], ["S", 0.8481, 0.3573, 0.1095], ["Mo", 0.3475, 0.0213, 0.0506], ["S", 0.0158, 0.6897, 0.989], ["S", 0.0139, 0.6887, 0.1119], ["Mo", 0.1815, 0.1883, 0.0513], ["S", 0.8488, 0.855, 0.9889], ["S", 0.8491, 0.8569, 0.1107], ["Mo", 0.3481, 0.5219, 0.0515], ["S", 0.0167, 0.1889, 0.9889], ["S", 0.0127, 0.1876, 0.1115], ["Mo", 0.514, 0.8548, 0.0499], ["S", 0.183, 0.5225, 0.9896], ["S", 0.1807, 0.5219, 0.1123], ["Mo", 0.5147, 0.3555, 0.051], ["S", 0.1818, 0.0228, 0.9896], ["S", 0.1818, 0.0212, 0.1122], ["Mo", 0.6813, 0.6884, 0.05], ["S", 0.3475, 0.3553, 0.9902], ["S", 0.3483, 0.3556, 0.1131], ["Mo", 0.8488, 0.0228, 0.0494], ["S", 0.5138, 0.6871, 0.9893], ["S", 0.5168, 0.6904, 0.112], ["Mo", 0.6805, 0.189, 0.049], ["S", 0.3467, 0.8545, 0.9886], ["S", 0.3482, 0.8553, 0.1118], ["Mo", 0.8486, 0.5243, 0.0496], ["S", 0.5127, 0.1885, 0.989], ["S", 0.5157, 0.1882, 0.1117], ["Mo", 0.0161, 0.8555, 0.0505], ["S", 0.6804, 0.5218, 0.9888], ["S", 0.6836, 0.5236, 0.1115], ["Mo", 0.0161, 0.3553, 0.05], ["S", 0.6818, 0.0221, 0.9883], ["S", 0.682, 0.024, 0.1096], ["O", 0.6366, 0.5788, 0.5954], ["O", 0.3687, 0.635, 0.237], ["O", 0.5698, 0.7161, 0.3049], ["O", 0.0789, 0.4272, 0.4365], ["O", 0.7583, 0.8513, 0.5383], ["O", 0.958, 0.7407, 0.5909], ["O", 0.7017, 0.1795, 0.5947], ["O", 0.5833, 0.5749, 0.4717], ["O", 0.0044, 0.6326, 0.4783], ["La", 0.8316, 0.6937, 0.5016], ["O", 0.3152, 0.2395, 0.2797], ["Lu", 0.7765, 0.0597, 0.5496], ["Lu", 0.6834, 0.8008, 0.7381], ["La", 0.6318, 0.6649, 0.386], ["O", 0.4825, 0.9917, 0.6734], ["La", 0.7964, 0.2114, 0.22], ["O", 0.8709, 0.9227, 0.2988], ["O", 0.6244, 0.8272, 0.6634], ["Lu", 0.069, 0.7794, 0.6746], ["O", 0.5425, 0.9218, 0.5346], ["Lu", 0.244, 0.0339, 0.4499], ["La", 0.8047, 0.3567, 0.4425], ["O", 0.0161, 0.4593, 0.5773], ["O", 0.5873, 0.1917, 0.4107], ["O", 0.8813, 0.817, 0.7009], ["O", 0.7024, 0.9091, 0.3974], ["O", 0.3571, 0.597, 0.615], ["La", 0.7403, 0.7536, 0.2326], ["O", 0.1891, 0.0018, 0.3647], ["La", 0.438, 0.4462, 0.6508], ["O", 0.1932, 0.2827, 0.6255], ["O", 0.8606, 0.7746, 0.4151], ["O", 0.6827, 0.2355, 0.7437], ["La", 0.0801, 0.1278, 0.2994], ["O", 0.544, 0.4423, 0.3383], ["O", 0.2852, 0.2681, 0.7337], ["La", 0.3397, 0.7948, 0.8194], ["O", 0.0467, 0.2778, 0.2354], ["Lu", 0.1188, 0.3968, 0.5156], ["O", 0.2193, 0.5446, 0.8203], ["La", 0.4355, 0.1709, 0.3404], ["O", 0.6115, 0.52, 0.2323], ["O", 0.9, 0.034, 0.6236], ["O", 0.184, 0.0118, 0.6659], ["O", 0.7747, 0.1323, 0.4706], ["O", 0.4884, 0.9353, 0.3365], ["La", 0.0456, 0.4874, 0.7606], ["La", 0.0053, 0.7618, 0.3508], ["Lu", 0.7855, 0.799, 0.6217], ["O", 0.5686, 0.9161, 0.8641], ["Lu", 0.1315, 0.4286, 0.6415], ["O", 0.2393, 0.7876, 0.6204], ["La", 0.117, 0.081, 0.571], ["Lu", 0.3791, 0.7522, 0.6816], ["O", 0.4483, 0.0279, 0.798], ["O", 0.8522, 0.4808, 0.3614], ["Lu", 0.4791, 0.3529, 0.4969], ["O", 0.5942, 0.2327, 0.2598], ["O", 0.2516, 0.6315, 0.5138], ["O", 0.2024, 0.7471, 0.7343], ["O", 0.8876, 0.4248, 0.2527], ["Lu", 0.4227, 0.4635, 0.2728], ["Lu", 0.6935, 0.96, 0.3167], ["O", 0.984, 0.2899, 0.6976], ["O", 0.0566, 0.9608, 0.4901], ["O", 0.7008, 0.4151, 0.5135], ["O", 0.4737, 0.7501, 0.7627], ["O", 0.3511, 0.1404, 0.5324], ["O", 0.8162, 0.2913, 0.8477], ["Lu", 0.3662, 0.7098, 0.3216], ["O", 0.3153, 0.4069, 0.5105], ["O", 0.0014, 0.1742, 0.5238], ["O", 0.3704, 0.2515, 0.4274], ["O", 0.8422, 0.1754, 0.306], ["La", 0.7629, 0.4282, 0.6044], ["La", 0.2832, 0.4012, 0.4066], ["Lu", 0.1965, 0.6645, 0.4353], ["La", 0.0587, 0.1127, 0.7028], ["O", 0.303, 0.8839, 0.4544], ["O", 0.2555, 0.5226, 0.7096], ["O", 0.1601, 0.6675, 0.3493], ["La", 0.4166, 0.1319, 0.7268], ["O", 0.7742, 0.0185, 0.7598], ["La", 0.4811, 0.6751, 0.5349], ["La", 0.3708, 0.4793, 0.7824], ["O", 0.8695, 0.6817, 0.2798], ["O", 0.917, 0.5428, 0.6835], ["O", 0.6653, 0.9461, 0.2287], ["La", 0.0158, 0.4174, 0.3216], ["Lu", 0.6715, 0.1012, 0.811], ["La", 0.543, 0.9692, 0.434], ["La", 0.9197, 0.0351, 0.4384], ["La", 0.7374, 0.1116, 0.6806], ["O", 0.3945, 0.6701, 0.4069], ["Lu", 0.7314, 0.4649, 0.2871], ["La", 0.7204, 0.4702, 0.7436], ["O", 0.5232, 0.3661, 0.8053], ["O", 0.2616, 0.4686, 0.3241], ["O", 0.568, 0.3282, 0.6621], ["La", 0.4421, 0.0191, 0.5857], ["Lu", 0.1086, 0.6745, 0.5554], ["O", 0.0749, 0.2033, 0.3818], ["O", 0.576, 0.5692, 0.7283], ["O", 0.9096, 0.575, 0.8052], ["H", 0.5295, 0.2309, 0.2336], ["H", 0.5697, 0.8888, 0.2165], ["H", 0.1117, 0.3239, 0.207], ["H", 0.3071, 0.6183, 0.2076], ["H", 0.8413, 0.3055, 0.8844], ["H", 0.8779, 0.5149, 0.8361], ["H", 0.5271, 0.3153, 0.8355], ["H", 0.5985, 0.91, 0.8992]]}, "structure_after_r2scan": {"lattice_angstrom": [[11.0, 0.0, 0.0], [-5.5, 9.526, 0.0], [0.0, 0.0, 25.356]], "sites_fractional": [["Mo", 0.237, 0.7298, 0.0463], ["S", 0.9038, 0.397, 0.9839], ["S", 0.9043, 0.3965, 0.107], ["Mo", 0.4036, 0.0628, 0.0464], ["S", 0.0707, 0.7303, 0.9845], ["S", 0.0699, 0.7294, 0.1079], ["Mo", 0.2371, 0.2298, 0.046], ["S", 0.9036, 0.8959, 0.9845], ["S", 0.9034, 0.897, 0.1077], ["Mo", 0.4032, 0.5626, 0.0463], ["S", 0.0708, 0.2296, 0.9838], ["S", 0.0702, 0.2299, 0.1073], ["Mo", 0.5698, 0.8966, 0.0459], ["S", 0.2377, 0.5638, 0.9843], ["S", 0.236, 0.562, 0.1075], ["Mo", 0.5704, 0.3969, 0.0466], ["S", 0.2371, 0.0628, 0.9846], ["S", 0.237, 0.0633, 0.1079], ["Mo", 0.7366, 0.7294, 0.0462], ["S", 0.404, 0.3966, 0.9846], ["S", 0.4032, 0.3962, 0.1082], ["Mo", 0.9038, 0.0635, 0.0455], ["S", 0.5698, 0.7294, 0.9846], ["S", 0.5696, 0.7297, 0.1078], ["Mo", 0.7369, 0.2299, 0.0453], ["S", 0.403, 0.8965, 0.9845], ["S", 0.4036, 0.8961, 0.1081], ["Mo", 0.9034, 0.5636, 0.0459], ["S", 0.5694, 0.23, 0.9845], ["S", 0.5712, 0.2299, 0.108], ["Mo", 0.0706, 0.8964, 0.0463], ["S", 0.7362, 0.5629, 0.9845], ["S", 0.7375, 0.5634, 0.1081], ["Mo", 0.0706, 0.3962, 0.0454], ["S", 0.7363, 0.0627, 0.9838], ["S", 0.7377, 0.0638, 0.1066], ["O", 0.61, 0.5615, 0.5949], ["O", 0.3553, 0.6266, 0.2346], ["O", 0.5604, 0.7244, 0.3023], ["O", 0.075, 0.4096, 0.4453], ["O", 0.7455, 0.8338, 0.5403], ["O", 0.9291, 0.7065, 0.5932], ["O", 0.6856, 0.161, 0.5948], ["O", 0.5752, 0.5565, 0.4665], ["O", 0.9954, 0.6236, 0.4744], ["La", 0.8172, 0.6807, 0.502], ["O", 0.3105, 0.2279, 0.2747], ["Lu", 0.7653, 0.0431, 0.5504], ["Lu", 0.6552, 0.7735, 0.7379], ["La", 0.6284, 0.6661, 0.3831], ["O", 0.4631, 0.9761, 0.671], ["La", 0.7787, 0.2219, 0.2234], ["O", 0.8505, 0.9585, 0.2778], ["O", 0.6025, 0.8116, 0.6642], ["Lu", 0.0454, 0.7572, 0.6767], ["O", 0.5338, 0.9024, 0.5342], ["Lu", 0.2353, 0.0174, 0.4536], ["La", 0.8046, 0.3486, 0.4491], ["O", 0.9942, 0.4428, 0.5793], ["O", 0.5562, 0.1887, 0.4276], ["O", 0.8573, 0.7946, 0.7017], ["O", 0.7004, 0.9145, 0.3924], ["O", 0.3362, 0.5747, 0.6215], ["La", 0.715, 0.7579, 0.2332], ["O", 0.1718, 0.9863, 0.3658], ["La", 0.4089, 0.411, 0.6458], ["O", 0.1599, 0.2787, 0.6167], ["O", 0.8511, 0.779, 0.4176], ["O", 0.687, 0.2258, 0.7507], ["La", 0.0786, 0.103, 0.2988], ["O", 0.5285, 0.4323, 0.3383], ["O", 0.2502, 0.2478, 0.7302], ["La", 0.308, 0.7748, 0.8144], ["O", 0.0253, 0.2685, 0.2429], ["Lu", 0.1224, 0.3771, 0.5272], ["O", 0.1851, 0.519, 0.8258], ["La", 0.4313, 0.1643, 0.345], ["O", 0.6037, 0.5199, 0.2308], ["O", 0.8771, 0.0137, 0.6252], ["O", 0.1534, 0.9918, 0.6621], ["O", 0.763, 0.1193, 0.471], ["O", 0.466, 0.933, 0.3397], ["La", 0.9863, 0.4256, 0.7718], ["La", 0.9942, 0.7371, 0.3636], ["Lu", 0.764, 0.7775, 0.6231], ["O", 0.5396, 0.8954, 0.8683], ["Lu", 0.0999, 0.4182, 0.6485], ["O", 0.2148, 0.7642, 0.622], ["La", 0.1016, 0.0632, 0.5728], ["Lu", 0.3597, 0.7365, 0.6804], ["O", 0.4359, 0.0201, 0.802], ["O", 0.8367, 0.4674, 0.3657], ["Lu", 0.4794, 0.3321, 0.4898], ["O", 0.579, 0.2414, 0.26], ["O", 0.2413, 0.612, 0.5195], ["O", 0.2138, 0.8019, 0.735], ["O", 0.8857, 0.4407, 0.2536], ["Lu", 0.4108, 0.4498, 0.2732], ["Lu", 0.6721, 0.967, 0.3147], ["O", 0.9589, 0.2606, 0.7022], ["O", 0.0473, 0.9436, 0.4921], ["O", 0.6994, 0.4088, 0.5166], ["O", 0.4476, 0.7264, 0.7632], ["O", 0.342, 0.1281, 0.5324], ["O", 0.8429, 0.2508, 0.8467], ["Lu", 0.3531, 0.7018, 0.3234], ["O", 0.3199, 0.3933, 0.5131], ["O", 0.9873, 0.1544, 0.5224], ["O", 0.3374, 0.2318, 0.4243], ["O", 0.7838, 0.1867, 0.3091], ["La", 0.7497, 0.4121, 0.6067], ["La", 0.2713, 0.3933, 0.4079], ["Lu", 0.1935, 0.6476, 0.4408], ["La", 0.0224, 0.0819, 0.7045], ["O", 0.2931, 0.8663, 0.4631], ["O", 0.2042, 0.5245, 0.717], ["O", 0.1483, 0.6465, 0.3544], ["La", 0.3698, 0.0806, 0.7252], ["O", 0.7478, 0.9892, 0.762], ["La", 0.4727, 0.6517, 0.5376], ["La", 0.335, 0.4583, 0.7794], ["O", 0.8276, 0.691, 0.3004], ["O", 0.9027, 0.5203, 0.6895], ["O", 0.6263, 0.9512, 0.2241], ["La", 0.0008, 0.3973, 0.3269], ["Lu", 0.6557, 0.0778, 0.8131], ["La", 0.5344, 0.959, 0.4373], ["La", 0.9163, 0.0327, 0.437], ["La", 0.7119, 0.0893, 0.6812], ["O", 0.3933, 0.6685, 0.408], ["Lu", 0.7241, 0.4695, 0.2912], ["La", 0.6826, 0.4402, 0.7442], ["O", 0.4922, 0.3547, 0.8094], ["O", 0.2596, 0.467, 0.3239], ["O", 0.5484, 0.3035, 0.6651], ["La", 0.4278, 0.9989, 0.5812], ["Lu", 0.0905, 0.6554, 0.556], ["O", 0.0483, 0.2013, 0.3721], ["O", 0.5411, 0.543, 0.7254], ["O", 0.8773, 0.5558, 0.8074], ["H", 0.5058, 0.2457, 0.2401], ["H", 0.5279, 0.8926, 0.2159], ["H", 0.1013, 0.344, 0.2237], ["H", 0.279, 0.6007, 0.2101], ["H", 0.8895, 0.2804, 0.8801], ["H", 0.8581, 0.5431, 0.8447], ["H", 0.4737, 0.276, 0.8316], ["H", 0.5821, 0.8458, 0.8837]]}, "definitions": "The barrier for holes is the channel's valence edge less the insulator's, and that for electrons is the insulator's conduction edge less the channel's. By our own rule, the glass's valence edge passes over one filled level for every 20 anions, which in oxides usually puts it 0.2 to 0.7 eV under the highest, and with nitrogen can put it further. Its conduction edge passes over up to as many empty levels that are spread over fewer than ten atoms.", "run_times": ["r²SCAN and HSE06 on the channel in our DFT code, 2 runs (3 to 12 atoms): 8 to 30 s each on 16 vCPUs (AMD EPYC, Intel Xeon).", "melt, quench and vibrations of the glass with PET-MAD, 6 runs (95 atoms): 1,756 to 2,484 s each on 4 vCPUs (AMD EPYC).", "r²SCAN relaxation of the glass in our DFT code, 6 runs (95 atoms): 167 to 783 s each on 16 vCPUs (AMD EPYC).", "levels of the glass in our DFT code, once with HSE06 and twice with dielectric-dependent PBE0, 6 runs (95 atoms): 409 to 747 s each on 16 vCPUs (AMD EPYC, Intel Xeon).", "melt and quench of the film with PET-MAD, 16 runs (112 atoms): 1,248 to 2,432 s each on 4 vCPUs (AMD EPYC).", "relaxation of the sheet on the film with PET-MAD and D3, 16 runs (148 atoms): 366 to 640 s each on 4 vCPUs (AMD EPYC).", "r²SCAN+rVV10 relaxation of the stack in our DFT code, 16 runs (148 atoms): 103 to 236 s each on 16 vCPUs (AMD EPYC, Intel Xeon)."]}